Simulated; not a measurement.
{"film": "amorphous In–Ga–Zn oxide (In:Ga:Zn = 1:4:1)", "defect": "an oxygen vacancy", "method": "Plane-wave PAW DFT in VASP 6.6.1, with the potentials In_d, Ga_d_GW, Zn, O and H, at 450 eV, in a periodic amorphous cell of about 72 metal atoms, made self-consistent at the one k-point (¼, ¼, ¼). Each run begins with a rough one in PBEsol, which in a charged cell gives a BRMIX warning, as it starts from neutral atoms. Every run is a single point at a structure that r²SCAN relaxed in our DFT code, in a cell that a learned potential had quenched. A defect's structure is a minimum from a search about one site. It needn't be the lowest there, nor its charge the stable one. The cell has one defect for about 100 O, and a uniform background cancels any charge. Its O are matched to the perfect film's by the least movement, which also names any vacant site, and a distance from the defect is from the nearest of that site and its H. r²SCAN and LAK are meta-GGAs, and HSE06 is a screened hybrid. A shift is a core electron's binding energy, as XPS sees it, less its element's mean in the perfect cell. An initial-state shift has no hole, and is that of the depth of r²SCAN's 1s level, for the metals too. A shift with the hole comes from the cost in total energy of taking an electron from one atom's O 1s, In 3d, Ga 2p or Zn 2p shell and out of the cell, while the valence electrons relax, without spin, and the atoms and the other core electrons are held. That cost less the 1s level's depth is set against its mean over eight O, or two atoms of that metal, drawn at random from the perfect cell, and the difference is added to the initial-state shift. A defect's cell is aligned with the perfect one on the levels of the half of the atoms that lie furthest from the defect. The atoms described are any hydroxyl's O, the nearest metal to any H on metal and, where electrons are trapped, the nearby metal or pair of metals whose spheres gain most s electrons in r²SCAN. Beside an H, those must also match the metals that hold the electrons in our DFT code. If that leaves no O or no metal, the most changed one is added, which is that within 4 Å whose 1s level the defect moves most, up or down. In, Ga and Zn count as bonded to O within 2.65, 2.35 and 2.5 Å, and to H within 2.45, 2.2 and 2.25, and H to O within 1.3.", "film's_making": "The film is modelled by 8 cubic, periodic and stoichiometric cells of 174 atoms, with no surface and no hydrogen of their own. A learned potential cooled each from a melt, at 10 K/ps from 1,900 to 700 K, at no pressure. r²SCAN relaxed the cells to zero pressure, though a cube keeps a shear stress of about 1 GPa, and aged them: it put a vacancy (neutral, and +2) or a proton at each O, or a hydride beside each metal atom, relaxed, undid that and relaxed again, and kept any form that was over 0.04 eV lower with no O–O or metal–metal bond. A wider search can still find lower ones. A sputtered or ALD film isn't made so, and its structure may differ.", "known_errors": "An initial-state shift can have the wrong sign beside a defect: in our first 450 or so defects, r²SCAN's hole added 0.4 to 1.0 eV at a hydroxyl, and took 0.3 to 1.0 eV from a metal with trapped electrons, 0.2 ± 0.1 from a hydride's metal and 0.1 ± 0.2 from an O beside a vacancy. Beside a charged defect that was alone, with no free carriers, the shifts would be roughly 0.2 eV higher for each positive charge and lower for each negative one, which can be 100% of them, and that isn't added. The few drawn atoms leave the zero of the shifts with a hole unsure by about 0.04 eV, or 8% of a shift of 0.5 eV. In five defects' cells, a cutoff of 600 eV or four k-points moved r²SCAN's shifts by at most 0.01 eV, or 2% of their mean size. Between gases, such shifts were within about 5% of those of PySCF with all electrons, though each metal had only two or three gases. No larger cell was tried, and no second code has repeated a film.", "lab_check": "Against hydroxyls' measured O 1s shifts in eight crystalline hydroxides and oxyhydroxides, r²SCAN's were 14% (0.16 eV) off on average, mostly too small, which passes our bar of 25%. LAK's and HSE06's were 12% off. In amorphous InGaZnO₄, ZnGa₂O₄ and ZnAl₂O₄, seven separations of O 1s from a metal's line, less the same in that metal's own oxide, were 92% (0.23 eV) off in r²SCAN, which misses that bar, though the sources themselves scatter by 0.1 to 0.3 eV. The shifts of metal–metal bonds in GaSe and InSe had the right sign and were 33% too small, but are too few for a test. No shift at a vacancy or a hydride was checked.", "series": "XPS shifts: oxygen vacancies in amorphous In–Ga–Zn oxide (In:Ga:Zn = 1:4:1)", "cell": {"name": "cell 5, site 144", "atoms_with_no_defect": "In12 Ga48 Zn12 O102", "side_Å": 12.86, "film's_density_g/cm³": 5.53}, "charge": "+2", "metals_about_the_vacant_site_in_the_perfect_film": "GaZn2", "atoms_within_4_Å_of_the_defect_or_described_below,_by_their_numbers_in_this_cell,_xyz_in_Å": "the vacant site: 0.00 0.00 0.00; Ga 21: 0.80 1.14 1.64; O 155: 0.38 -0.70 2.07; Zn 68: -2.16 -0.94 0.00; Zn 71: 0.11 -2.59 -0.35; O 147: -2.24 0.50 -1.43; O 74: -1.38 -2.00 -1.53; O 168: 1.00 2.69 0.49; O 117: 1.81 -2.50 0.39; O 109: -2.78 0.15 1.41; O 143: 2.55 0.76 1.71; Ga 40: -1.58 -0.59 -2.73; O 127: 0.04 0.11 -3.27; O 108: -1.58 -2.59 1.26; O 166: -0.47 1.94 2.64; Ga 17: -0.94 -1.79 2.85; O 139: -1.89 2.93 0.32; Ga 54: -2.27 2.30 -1.40; In 7: 2.60 -1.33 2.04; O 103: 2.82 -0.44 -2.28; Ga 20: -2.06 1.10 3.03; O 161: 0.98 -2.97 -2.23; Ga 52: -0.39 3.89 0.60; O 146: -0.91 2.93 -2.50", "about_this_form": ["A wider search in r²SCAN has since found a lower form at this site and charge.", "The film doesn't go back once this defect is undone, so its changes include a lasting rearrangement."], "atoms": [{"line": "O 1s of atom 155", "is": "the most changed O within 4 Å", "neighbours_(and_how_many_O_each_metal_has)": "Ga at 1.88 Å (4 O), Ga at 1.93 Å (4 O), In at 2.31 Å (6 O)", "from_the_defect_Å": 2.22, "in_the_perfect_film": "Ga at 1.82 Å (4 O), Zn at 2.00 Å (4 O), In at 2.18 Å (6 O)", "moved_from_there_Å": 0.98, "initial-state_shift_in_r²SCAN_eV": 0.17, "of_which_the_change_from_the_perfect_film_eV": 0.86, "shift_with_the_hole_eV": {"r²SCAN": 0.02, "LAK": 0.05, "HSE06": 0.04}}, {"line": "Zn 2p of atom 68", "is": "the most changed metal within 4 Å", "neighbours": "O at 1.88, 2.03, 2.03 and 2.15 Å; nearest metal Ga at 2.82 Å", "from_the_defect_Å": 2.36, "in_the_perfect_film": "O at 1.89, 1.98, 2.09, 2.22 and 2.22 Å; nearest metal Zn at 2.75 Å", "moved_from_there_Å": 0.41, "initial-state_shift_in_r²SCAN_eV": 1.12, "of_which_the_change_from_the_perfect_film_eV": 1.1, "shift_with_the_hole_eV": {"r²SCAN": 1.03, "LAK": 1.04, "HSE06": 1.12}}], "other_atoms_within_4_Å": {"columns": "the atom (and its neighbours), its distance from the defect in Å, its initial-state shift in r²SCAN, and the change in that from the perfect film, in eV", "rows": ["Ga 21 (4 O) 2.15 0.45 0.90", "Zn 71 (5 O, was 4 O) 2.61 0.80 0.47", "O 147 (Ga2Zn) 2.70 0.27 0.42", "O 74 (Ga2Zn2) 2.87 0.58 0.30", "O 168 (InGa2) 2.91 0.36 0.26", "O 117 (In2Zn2, was In2Zn) 3.11 0.04 0.41", "O 109 (Ga2Zn) 3.12 0.08 0.29", "O 143 (InGa2) 3.16 -0.02 0.29", "Ga 40 (4 O) 3.21 0.14 0.13", "O 127 (InGa2) 3.28 0.58 -0.01", "O 108 (Ga2Zn2, was Ga2Zn) 3.29 0.89 0.64", "O 166 (InGa2) 3.31 0.20 0.39", "Ga 17 (4 O) 3.50 0.56 0.61", "O 139 (InGa2) 3.50 0.25 0.05", "Ga 54 (4 O) 3.52 0.00 0.11", "In 7 (6 O) 3.56 -0.23 0.32", "O 103 (InGaZn) 3.66 0.05 -0.13", "Ga 20 (5 O) 3.82 0.24 0.22", "O 161 (InGa2Zn) 3.84 0.22 -0.25", "Ga 52 (4 O) 3.95 0.33 0.08", "O 146 (Ga3) 3.95 0.74 -0.01"]}, "initial-state_shifts_in_r²SCAN_of_the_cell's_101_O": {"mean_change_from_the_perfect_film_of_the_14_within_4_Å_eV": 0.25, "greatest_eV": {"here": 1.21, "at_the_same_sites_in_the_perfect_film": 1.21}, "number_over_+0.8_eV": {"here": 3, "at_the_same_sites_in_the_perfect_film": 3}}, "rough_addition_to_the_shifts_beside_the_defect_if_it_were_alone,_with_no_background_or_free_carriers,_as_a_point_charge_in_the_film's_calculated_static_permittivity_eV": 0.43, "mean_seconds_for_one_hole_on_16_vCPUs,_with_the_last_two_starting_from_r²SCAN's_orbitals": {"the start in PBEsol": 328, "r²SCAN": 488, "LAK": 487, "HSE06": 3526}, "run_times": ["r²SCAN ground state, with core levels and field gradients, in VASP, 2 runs (173 to 174 atoms): 490 to 825 s each on 16 vCPUs (AMD EPYC, Intel Xeon).", "single points with a core hole in r²SCAN, then LAK, then HSE06, in VASP, 2 runs (173 atoms): 4,673 to 4,987 s each on 16 vCPUs (AMD EPYC, Intel Xeon).", "LAK ground state, with core levels and field gradients, in VASP (173 atoms): 1,606 s on 16 vCPUs (Intel Xeon).", "HSE06 ground state, with core levels and field gradients, in VASP (173 atoms): 3,758 s on 16 vCPUs (AMD EPYC)."]}